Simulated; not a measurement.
{"formula": "Li2O2", "space_group": "P-62m", "property": "phonon spectrum", "method": {"name": "harmonic phonons by finite displacements in r²SCAN", "program": "The DFT code for the forces and phonopy 4.13 for the interpolation, with our own scripts for the force constants and sums", "known_error": "In our tests of r²SCAN on insulators without moments, the highest optical frequency at Γ, without any longitudinal shift, was typically 1.3% from the measured one (91 crystals) and the entropy at 298 K 1.2% (62), with nine in ten within about 6 and 4%, but one soft polar mode was 30% too low."}, "notes": ["The force constants are from frozen waves at 6 distinct wavevectors, on a superlattice that is at least 10 Å across.", "The LO–TO splitting is from Born charges and ε∞ found by perturbation theory with r²SCAN.", "The sums over the modes are given whether or not the crystal survives to each temperature, and leave out anharmonicity and thermal expansion.", "An instability between the calculated wavevectors could be missed, as could a weak one to a uniform strain.", "The Debye temperature is that of a Debye spectrum with the same mean frequency, and can lie far from the usual one, which rests on the sound waves.", "The dispersion's lines are in the reciprocal axes of the conventional cell, and run from Γ up to the wave that doubles the primitive cell. A point with * is interpolated, which is least sure for the lowest branches, and can make a real mode imaginary. At ζ = 0 the longitudinal modes have their shift for that direction.", "The remaining notes are on the crystal's structure and ground state.", "The gap in r²SCAN is typically 20 to 30% too narrow, by our tests."], "caution": "The crystal's structure or ground state is in some doubt; see the notes after the results.", "values": {"has_imaginary_modes": false, "highest_frequency_cm-1": 895, "optical_frequencies_at_gamma_cm-1": [107, 120, 209, 209, 284, 321, 321, 337, 337, 337, 337, 346, 346, 352, 355, 358, 358, 374, 374, 384, 384, 424, 424, 435, 435, 493, 493, 528, 571, 572, 863, 864, 895], "frequencies_at_zone_boundary_cm-1": {"M": [87, 95, 115, 189, 191, 228, 253, 264, 266, 273, 280, 283, 295, 317, 321, 326, 340, 347, 356, 377, 387, 387, 411, 425, 436, 452, 464, 465, 471, 492, 609, 640, 647, 863, 864, 895], "A": [124, 124, 175, 175, 237, 237, 270, 270, 312, 314, 319, 356, 356, 361, 361, 372, 372, 376, 376, 385, 398, 398, 413, 443, 443, 443, 484, 494, 494, 519, 519, 523, 532, 860, 865, 893], "L": [190, 205, 214, 228, 241, 244, 270, 278, 290, 294, 305, 306, 307, 316, 319, 335, 357, 361, 368, 389, 391, 398, 408, 417, 444, 452, 472, 497, 501, 517, 563, 577, 581, 862, 863, 892]}, "dispersion_cm-1": {"(ζ, 0, 0)": {"ζ = 0": [0, 0, 0, 107, 120, 209, 209, 284, 321, 321, 337, 337, 337, 342, 346, 348, 352, 355, 358, 374, 374, 378, 384, 384, 424, 427, 435, 483, 493, 527, 571, 572, 686, 863, 864, 895], "ζ = 1/4*": [51, 96, 106, 117, 151, 224, 250, 273, 281, 284, 297, 301, 318, 325, 329, 339, 349, 357, 370, 374, 381, 392, 401, 414, 421, 428, 446, 479, 491, 509, 593, 600, 674, 863, 864, 895], "ζ = 1/2": [87, 95, 115, 189, 191, 228, 253, 264, 266, 273, 280, 283, 295, 317, 321, 326, 340, 347, 356, 377, 387, 387, 411, 425, 436, 452, 464, 465, 471, 492, 609, 640, 647, 863, 864, 895]}, "(ζ, ζ, 0)": {"ζ = 0": [0, 0, 0, 107, 120, 209, 209, 284, 321, 321, 337, 337, 337, 342, 346, 348, 352, 355, 358, 374, 374, 378, 384, 384, 424, 427, 435, 483, 493, 527, 571, 572, 686, 863, 864, 895], "ζ = 1/3*": [97, 97, 109, 186, 191, 191, 253, 253, 265, 291, 298, 298, 311, 313, 313, 324, 348, 348, 352, 352, 371, 411, 411, 424, 448, 448, 450, 473, 473, 483, 634, 634, 635, 863, 863, 895], "ζ = 1/2": [87, 95, 115, 189, 191, 228, 253, 264, 266, 273, 280, 283, 295, 317, 321, 326, 340, 347, 356, 377, 387, 387, 411, 425, 436, 452, 464, 465, 471, 492, 609, 640, 647, 863, 864, 895]}, "(0, 0, ζ)": {"ζ = 0": [0, 0, 0, 107, 120, 209, 209, 321, 321, 337, 337, 337, 337, 346, 346, 352, 355, 358, 358, 374, 374, 384, 384, 424, 424, 435, 435, 493, 493, 517, 529, 571, 572, 863, 864, 895], "ζ = 1/4": [67, 67, 203, 203, 204, 238, 252, 272, 272, 304, 304, 351, 351, 353, 353, 365, 367, 367, 373, 373, 374, 383, 383, 440, 440, 469, 469, 497, 506, 506, 522, 528, 550, 863, 865, 894], "ζ = 1/2": [124, 124, 175, 175, 237, 237, 270, 270, 312, 314, 319, 356, 356, 361, 361, 372, 372, 376, 376, 385, 398, 398, 413, 443, 443, 443, 484, 494, 494, 519, 519, 523, 532, 860, 865, 893]}}, "density_of_states": {"bin_width_cm-1": 50, "percent_of_modes": [0, 1, 3, 4, 10, 12, 15, 18, 8, 10, 3, 5, 2, 0, 0, 0, 0, 8]}, "mean_frequency_cm-1": 400, "mean_frequency_by_element_cm-1": {"Li": 406, "O": 393}, "debye_temperature_of_the_mean_frequency_K": 767, "widest_gap_cm-1": 174, "branch_groups": [{"branches": 33, "range_cm-1": [0, 686], "kinetic_energy_percent": {"Li": 54, "O": 46}}, {"branches": 2, "range_cm-1": [860, 865], "kinetic_energy_percent": {"O": 100}}, {"branches": 1, "range_cm-1": [892, 895], "kinetic_energy_percent": {"O": 99}}], "zero_point_energy_meV_per_atom": 74.4, "vibrational_free_energy_meV_per_atom": {"50 K": 74, "100 K": 74, "200 K": 68, "298 K": 56, "600 K": -15, "1000 K": -165}, "vibrational_entropy_J_per_K_mol_atoms": {"50 K": 0.3, "100 K": 2.0, "200 K": 8.5, "298 K": 15.0, "600 K": 29.6, "1000 K": 41.7}, "isochoric_heat_capacity_J_per_K_mol_atoms": {"50 K": 0.9, "100 K": 5.1, "200 K": 13.8, "298 K": 18.3, "600 K": 22.9, "1000 K": 24.1}, "isochoric_specific_heat_at_298_K_J_per_g_K": 1.6, "mean_on_site_force_constant_N_per_m": {"Li": 73, "O": 197}, "rms_displacement_along_one_axis_at_298_K_Å": {"Li": 0.107, "O": 0.091}, "rms_displacement_along_one_axis_at_0_K_Å": {"Li": 0.082, "O": 0.06}, "rms_displacement_by_axis_at_298_K_Å": {"Li": {"c": 0.111, "perpendicular to c": 0.105}, "O": {"c": 0.092, "perpendicular to c": 0.09}}}, "measured": ["Measured on Li2O2 (P63/mmc): heat capacity 70.6 J/(mol K), or 17.6 J/(K·mol of atoms) (298 K).", "Measured on Li2O2 (hexagonal, P63/mmc): heat capacity 16.9 cal/(mol K) (298 K).", "Measured on Li2O2 (P63/mmc): heat capacity 70.6 J/(mol K) (298 K).", "Measured on Li2O2 (P63/mmc): highest zone-centre phonon 790 cm⁻¹ (powder, Raman).", "Measured on Li2O2 (P63/mmc): highest zone-centre phonon 788 cm⁻¹ (powder, Raman).", "Measured on Li2O2 (hexagonal, P63/mmc): standard entropy 13.5 cal/(mol K).", "Measured on Li2O2 (P63/mmc): standard entropy 13.5 cal/(mol K) (298 K)."], "structure": {"cell": {"a": 5.306, "c": 3.953}, "sites": [["Li", "3f", 0.311, 0, 0], ["Li", "3g", 0.6449, 0, 0.5], ["O", "2e", 0, 0, 0.3097], ["O", "4h", "1/3", "2/3", 0.1917]], "relaxed_in": "r²SCAN", "starting_structure": "a guess, made by putting other elements into another crystal's structure, and relaxing or resizing it with learned potentials"}, "ground_state": {"method": "r²SCAN", "program": "dft", "energy_above_hull_meV_per_atom": 14, "magnetic_order": "none"}, "notes_on_the_results": {"notes": ["The optical frequencies at Γ are without the shift of the longitudinal modes, which takes none above the highest.", "The zone's boundary is listed only where a wave doubles the cell. The softest mode there has 90% of its kinetic energy on O and 10% on Li, and moves the atoms mostly along c. O moves furthest.", "The remaining notes are on the crystal's structure and ground state.", "The crystal lies 14 meV per atom above another structure of this formula, one from the Materials Project in space group P6_3/mmc."]}, "run_times": {"this_property": ["r²SCAN single point (12 atoms, 288 k-points): 9 s on 4 vCPUs (AMD EPYC).", "r²SCAN single point, 47 runs: from 7 s (12 atoms, 288 k-points) to 29 s (48 atoms, 72 k-points) on 16 vCPUs, summing to 11 min.", "r²SCAN DFPT permittivity and Born charges with their ground state (12 atoms, 150 k-points, further k-points of its own for the field's response): 17 s on 4 vCPUs (AMD EPYC).", "phonopy, phonon spectrum and thermal properties from given force constants (12 atoms): 3 s on 4 vCPUs (AMD EPYC).", "phonopy, phonon density of states from given force constants (12 atoms): 2 s on 4 vCPUs (AMD EPYC).", "phonopy, phonon dispersion from given force constants (12 atoms): 2 s on 4 vCPUs (AMD EPYC).", "Together these used 3.0 vCPU-hours."]}}